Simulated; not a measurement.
{"formula": "ZnSb", "space_group": "Pbca", "property": "relaxed structure and ground state", "method": {"name": "r²SCAN+rVV10", "program": "dft", "spin_orbit_shift_from": {"band gap": "r²SCAN+rVV10+SOC", "formation energy": "r²SCAN+rVV10+SOC"}, "in_general": "The crystal is relaxed with density functional theory in a plane-wave PAW code, using r²SCAN+rVV10, with spin. That is r²SCAN, a meta-GGA functional, with the nonlocal rVV10 term for dispersion forces. DFT starts from a learned potential's guess (PET-MAD or PET-OMat) where that lies near the starting structure, and from the starting structure too where the guess goes far. A few collinear magnetic orders are tried wherever a moment survives, and the relaxation keeps the starting symmetry unless such an order lowers it. All this is at 0 K, for perfectly ordered crystals, without zero-point energy, spin–orbit coupling or a Hubbard U."}, "structure": {"cell": {"a": 6.186, "b": 7.69, "c": 8.087}, "sites": [["Zn", "8c", 0.0375, 0.1043, 0.1269], ["Sb", "8c", 0.1422, 0.5838, 0.8911]], "relaxed_in": "r²SCAN+rVV10", "starting_structure": "a measured one from the Crystallography Open Database", "before_relaxation": {"space_group": "Pbca", "cell": {"a": 6.218, "b": 7.741, "c": 8.115}, "sites": [["Zn", "8c", 0.0461, 0.1115, 0.1327], ["Sb", "8c", 0.142, 0.5841, 0.8917]]}}, "values": {"volume_Å3_per_atom": 24.05, "density_g_per_cm3": 6.46, "formation_energy_eV_per_atom": -0.055, "cohesive_energy_eV_per_atom": 2.29, "band_gap_eV": 0.34, "least_direct_gap_eV": 0.7, "formation_energy_with_spin_orbit_eV_per_atom": -0.054, "band_gap_with_spin_orbit_eV": 0.33, "magnetic_order": "none"}, "measured": ["Measured at an unlisted temperature: a = 6.218 Å, b = 7.741 Å and c = 8.115 Å (Wyckoff, Crystal Structures, volume 1, 1963; COD 9008882). The relaxed volume is 1.5% smaller. In the measured cell, the relaxed fractional coordinates put every atom within 0.09 Å of its measured place."], "notes_on_the_results": {"notes": ["Relaxed ZnSb: space group Pbca, 16 atoms in the primitive cell, 24.05 Å³ per atom, 6.46 g/cm³", "Neighbours: Zn has 1 Zn at 2.65 Å and 4 Sb at 2.65 to 2.84 Å. Sb has 4 Zn at 2.65 to 2.84 Å and 1 Sb at 2.80 Å.", "Formation energy: −0.055 eV per atom, from hcp Zn (space group P6_3/mmc) and rhombohedral Sb (space group R-3m).", "Magnetism: no moments survive from a start with parallel spins.", "Band gap (r²SCAN+rVV10): 0.34 eV, indirect, from a point near k = (0.43, 0, 0) to a point near k = (0.27, 0.24, 0.12). At their nearest, the two edges' k-points lie 0.27 Å⁻¹ apart. The least direct gap is 0.70 eV, at a point near k = (0.47, 0, 0). Here k is in the reciprocal axes of the conventional cell.", "Band gap in r²SCAN+rVV10, with spin–orbit coupling: 0.33 eV, against 0.34 eV without it. With it the least direct gap is 0.68 eV.", "In r²SCAN+rVV10 the coupling raises the formation energy by 0.001 eV per atom, to −0.054."]}, "run_times": {"this_calculation": ["r²SCAN+rVV10 single point, 2 runs (16 atoms): 14 s (36 k-points) and 53 s (24 k-points, spin-polarised) on 4 vCPUs.", "r²SCAN+rVV10 single point, 2 runs (16 atoms): 10 s (120 k-points) and 14 s (128 k-points) on 16 vCPUs.", "r²SCAN+rVV10 relaxation (16 atoms, 48 k-points, 6 steps): 1.7 min on 16 vCPUs (Intel Xeon).", "r²SCAN+rVV10 single point with band energies, 3 runs (16 atoms, 72 k-points): from 16 s (bands at 37 k-points) to 33 s (bands at 94 k-points) on 16 vCPUs, summing to 67 s.", "r²SCAN+rVV10 single point with band energies, 2 runs (16 atoms, 72 k-points, bands at 7 k-points): 21 s each on 4 vCPUs (AMD EPYC).", "r²SCAN+rVV10+SOC single point with band energies (16 atoms, 36 k-points, bands at 17 k-points): 90 s on 16 vCPUs (AMD EPYC).", "Together these used 83 vCPU-minutes."]}}